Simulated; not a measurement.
{"formula": "ZnTaO3F", "space_group": "P-1", "property": "electric field gradients and quadrupole couplings", "method": {"name": "r²SCAN", "program": "dft", "known_error": "In our tests on 74 crystals, 83 quadrupole couplings of various elements lay typically 10% from the measured ones, and within 25% four times in five, though small ones can be far off."}, "notes": ["The gradients are for atoms at rest. Vzz is the tensor's principal value of largest size. A coupling is the size of eQVzz/h, for the isotope's tabulated quadrupole moment Q (Stone, IAEA, INDC(NDS)-0833, 2021). A site's number counts its element's sites in the structure's order.", "Spin–orbit coupling is left out, which can move the gradients at and beside Ta. In our tests it moved some heavy elements' by next to nothing, and Bi's in Bi₂Se₃ by over half.", "The remaining notes are on the crystal's structure and ground state.", "In a wide-gap oxide of Ti, V, Nb, Ta, Mo or W, the gap in r²SCAN is typically 0 to 15% below the measured edge of absorption, by our tests."], "caution": "Some of these results are doubtful; see the notes after them.", "values": {"sites": {"Zn": {"Vzz_1e21_V_per_m2": -10.7, "asymmetry": 0.31, "Vzz_axis": "towards a neighbouring O", "isotope": "67Zn", "quadrupole_coupling_size_MHz": 31.4, "highest_NQR_line_MHz": 9.26}, "Ta": {"Vzz_1e21_V_per_m2": 12.2, "asymmetry": 0.42, "isotope": "181Ta", "quadrupole_coupling_size_MHz": 938, "highest_NQR_line_MHz": 197}, "O1": {"Vzz_1e21_V_per_m2": -2.59, "asymmetry": 0.46, "isotope": "17O", "quadrupole_coupling_size_MHz": 1.61, "highest_NQR_line_MHz": 0.464}, "O2": {"Vzz_1e21_V_per_m2": 3.14, "asymmetry": 0.5, "isotope": "17O", "quadrupole_coupling_size_MHz": 1.94, "highest_NQR_line_MHz": 0.558}, "O3": {"Vzz_1e21_V_per_m2": 3.51, "asymmetry": 0.95, "isotope": "17O", "quadrupole_coupling_size_MHz": 2.17, "highest_NQR_line_MHz": 0.579}, "F": {"Vzz_1e21_V_per_m2": 6.84, "asymmetry": 0.68}}}, "structure": {"cell": {"a": 3.788, "b": 6.655, "c": 6.503, "alpha": 69.05, "beta": 88.51, "gamma": 87.3}, "sites": [["Zn", "2i", 0.1253, 0.3488, 0.2076], ["Ta", "2i", 0.2494, 0.1603, 0.7856], ["O", "2i", 0.212, 0.384, 0.9021], ["O", "2i", 0.2431, 0.3097, 0.4955], ["O", "2i", 0.2504, 0.9191, 0.1417], ["F", "2i", 0.2679, 0.8665, 0.739]], "relaxed_in": "r²SCAN", "starting_structure": "a calculated one from the Open Quantum Materials Database"}, "ground_state": {"method": "r²SCAN", "program": "dft", "energy_above_hull_meV_per_atom": 33, "magnetic_order": "none"}, "notes_on_the_results": {"notes": ["Where the asymmetry is near 1, Vzz's sign and axis say little."]}, "run_times": {"this_property": ["r²SCAN single point with electric field gradients (12 atoms, 250 k-points): 10 s on 16 vCPUs (AMD EPYC)."]}}